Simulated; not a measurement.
{"formula": "NbO2", "space_group": "P2/c", "property": "Seebeck coefficient against doping and temperature", "of": {"carriers": "holes"}, "method": {"name": "Boltzmann equation at a constant relaxation time, on HSE06's bands with spin–orbit coupling, as our own script fitted them to its levels and r²SCAN's", "program": "The DFT code and BoltzTraP2 26.3.1", "known_error": "In our tests on five undoped semimetals at 300 K, it had the wrong sign in two, and missed the measured coefficients by 8 to 79 μV/K, while it gave another, Fe₂VAl, a false gap of about 1 eV. In later tests with the DFT code on ScAs and WSi₂, whose bands overlap by over 1 eV, it had the right signs, and missed their small coefficients by up to 7 μV/K. Our only test on a doped crystal whose bands overlap by over 0.1 eV in r²SCAN was Cu₃SbSe₄, which is really a semiconductor, and there it missed measured coefficients by up to 370 μV/K."}, "notes": ["BoltzTraP2 interpolated the bands from 616 k-points that symmetry leaves distinct, and misses further points near the edges by about 7 meV.", "Each mass is that of one parabolic band with as many holes and the same conductivity or Seebeck coefficient. Those are of the holes alone, and count the undoped crystal's own among them.", "The values without an axis are for grains of all orientations side by side. In so low a symmetry the axes are the conductivity's principal ones, which are found anew at each doping and temperature.", "While one sign of carrier conducts, the coefficient depends on how the relaxation time changes with energy, and not on its length. The second set of values has scattering in proportion to the density of states, which in doped crystals missed measurements by more, nearly always falling short, and sometimes had the wrong sign. Among undoped semimetals it had the measured sign in CoSi, NbP, NbAs, TaAs and ScAs, but on r²SCAN's bands not in Fe₂VAl.", "Doping only moves the Fermi level in the static crystal's bands, which is crude at 10²¹ per cm³. Phonon drag and polarons are left out, and whether the crystal can be so doped or so heated isn't calculated."], "caution": "Some of these results are doubtful; see the notes after them.", "values": {"seebeck_coefficient_microvolt_per_K": null}, "structure": {"cell": {"a": 4.836, "b": 5.732, "c": 5.044, "beta": 94.25}, "sites": [["Nb", "2e", 0, 0.1246, 0.25], ["Nb", "2f", 0.5, 0.664, 0.25], ["O", "4g", 0.2493, 0.1414, 0.9255], ["O", "4g", 0.2731, 0.3802, 0.4076]], "relaxed_in": "r²SCAN", "starting_structure": "a calculated one from the Alexandria database"}, "ground_state": {"method": "r²SCAN", "program": "dft", "energy_above_hull_meV_per_atom": 78, "magnetic_order": "none"}, "notes_on_the_results": {"notes": ["The fit to HSE06's levels misses by more than our check allows. So the figures are only a guide, and aren't counted as this crystal's values.", "The bands are r²SCAN's, corrected by a fit to HSE06's own levels at 71 k-points. Near the edges the fit misses a point that is left out of it by about 40 meV, on average.", "The bands have an overlap of 0.38 eV, against an overlap of 0.45 eV in r²SCAN with spin–orbit coupling. A narrow gap or an overlap can change much with the method, and these results with it. HSE06 was made self-consistent on a thin k-mesh, which can widen a narrow gap by about 0.05 eV.", "Within 0.3 eV of their top, the valence bands have maxima at the zone-boundary point k = (0.5, 0, 0) (one valley) and at the zone-boundary point k = (0, 0.5, 0) (one valley, 0.25 eV lower). Here k is in the reciprocal axes of the conventional cell. Valleys with a barrier of under 15 meV between them count as one.", "If the real crystal has a gap, even HSE06 may leave it too narrow or closed, since the structure was relaxed without one, which can move the bonds that set it.", "The undoped crystal's own electrons and holes change the coefficient by 10 μV/K or more up to 10²¹ per cm³ at 300 K, up to 10²¹ at 600 K and up to 10²¹ at 900 K, and the second set's often at heavier doping and lower temperature too. Those values hang on the overlap, and on giving electrons and holes the same relaxation time.", "The undoped values hang on the overlap, and the coefficient above all on the assumption that electrons and holes have the same relaxation time. At 600 K the two sets disagree even in its sign, so the bands alone don't settle it.", "The highest power factor is sought among the dopings of 10¹⁷ to 10²¹ per cm³ that give the coefficient the carriers' own sign, and leave the Fermi level within 0.5 eV of the overlap. At 300, 600 and 900 K it is still rising at one of those limits. At 300, 600 and 900 K its coefficient is under 100 μV/K in size, so the carriers' own conduction of heat would leave a poor thermoelectric.", "The remaining notes are on the crystal's structure and ground state.", "The crystal lies 78 meV per atom above another structure of this formula, one from the Materials Project in space group I4_1/a.", "The ground state's bands, in r²SCAN, touch or overlap only slightly, and that functional can close a real gap."]}, "run_times": {"this_property": ["r²SCAN+SOC single point with band energies, 9 runs (12 atoms, 360 k-points): from 33 s (bands at 132 k-points) to 62 s (bands at 93 k-points) on 16 vCPUs (Intel Xeon), summing to 6.3 min.", "Gaussian-process model of a hybrid's correction to the bands, 5 runs: 2 to 3 s each on 4 vCPUs (AMD EPYC), summing to 11 s.", "HSE06+SOC single point with band energies, 4 runs (12 atoms, 36 k-points, light settings): from 36 s (bands at 13 k-points) to 1.9 min (bands at 18 k-points) on 16 vCPUs, summing to 5.8 min.", "BoltzTraP2, band interpolation and Boltzmann transport (12 atoms, 8 bands, 616 irreducible k-points): 8 s on 4 vCPUs (AMD EPYC).", "BoltzTraP2, band interpolation and search for valleys (12 atoms, 8 bands, 616 irreducible k-points): 7 s on 4 vCPUs (AMD EPYC).", "Together these used 3.3 vCPU-hours."]}}